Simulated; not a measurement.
{"formula": "Mn3Sn", "space_group": "P6_3/mmc", "property": "the elastic constants, and the bulk, shear and Young's moduli, in HSE06", "method": {"name": "small strains in HSE06, starting from the crystal as relaxed in HSE06", "program": "dft", "run_in": "HSE06", "in_general": "The crystal is relaxed in HSE06, with D3 dispersion if its ground state is in HSE06+D3 or has layers, chains or molecules, and strained slightly along each independent direction, in its magnetic order. Each cell's atoms are relaxed on a coarse k-mesh, and r²SCAN's change of stress on a fine one corrects for that, except in magnetic, correlated or nearly gapless insulators. The moduli are Hill's means at 0 K. The DFT code relaxes the crystal and each strained cell's atoms, and gives the stresses. Our own scripts combine them and fit the constants.", "caveats": ["Real crystals have a little extra Mn on the Sn sites. This is the ideal Mn₃Sn."]}, "caution": "Some of these results are doubtful; see the notes after them.", "values": {"bulk_modulus_in_HSE06_in_GPa": 63, "shear_modulus_in_HSE06_in_GPa": 37, "Young's_modulus_in_HSE06_in_GPa": 92}, "structure": {"cell": {"a": 5.976, "c": 4.778}, "sites": [["Mn", "6h", 0.8366, 0.6732, 0.25], ["Sn", "2c", "1/3", "2/3", 0.25]], "relaxed_in": "HSE06", "starting_structure": "a measured one from the Crystallography Open Database"}, "notes_on_the_results": {"notes": ["The DFT code strained the relaxed crystal in HSE06. Its largest moment is 4.38 μB. Its stresses are corrected for a coarse k-mesh by runs of r²SCAN. r²SCAN has next to no gap there, so a second coarse mesh checks that correction. HSE06 is poor for d metals. In a magnetic alloy or element, HSE06 has several states of the d orbitals, and one of lower symmetry may lie below this one. In our tests in HSE06 one did in four of eight such metals, by 0.04 to 0.21 eV per atom.", "Elastic constants in GPa (atoms relaxed under strains of about 2%, x along a and y in the plane of a and b, averaged over magnetic domains): C₁₁ = 110, C₁₂ = 33.5, C₁₃ = 42.4, C₃₃ = 109, C₄₄ = 37.7.", "A polycrystal, by Hill's mean: bulk modulus 62.7 GPa, shear modulus 36.6 GPa, Young's modulus 91.9 GPa, Poisson's ratio 0.26.", "With 30 k-points on the coarse mesh in place of 18, the bulk and shear moduli are 63.8 and 38.6 GPa, and single strains' stiffnesses move by up to 25%.", "Held at HSE06's lattice and not its own, and with its atoms relaxed, r²SCAN gives a bulk modulus of 45.5 GPa and a shear modulus of 31.4 GPa."], "on_the_method": {"caveats": ["The DFT code strained the relaxed crystal in HSE06. Its largest moment is 4.38 μB. Its stresses are corrected for a coarse k-mesh by runs of r²SCAN.", "With 30 k-points on the coarse mesh in place of 18, the bulk and shear moduli are 63.8 and 38.6 GPa, and single strains' stiffnesses move by up to 25%.", "r²SCAN has next to no gap there, so a second coarse mesh checks that correction. HSE06 is poor for d metals. In a magnetic alloy or element, HSE06 has several states of the d orbitals, and one of lower symmetry may lie below this one. In our tests in HSE06 one did in four of eight such metals, by 0.04 to 0.21 eV per atom."]}}, "run_times": {"this_calculation": ["r²SCAN relaxation in a fixed cell for the elastic constants, 7 runs (16 atoms, 720 k-points, spin-polarised): from 7.3 min to 18 min (both of those: 4 steps) on 16 vCPUs, summing to 83 min.", "HSE06 relaxation in a fixed cell for the elastic constants, 7 runs (16 atoms, 18 k-points, spin-polarised): from 8.2 min (4 steps) to 21 min (5 steps) on 16 vCPUs, summing to 83 min.", "r²SCAN single point for the elastic constants, 13 runs (16 atoms, spin-polarised): from 25 s (18 k-points) to 47 s (30 k-points) on 4 vCPUs (AMD EPYC), summing to 7.3 min.", "r²SCAN single point for the elastic constants, 7 runs (16 atoms, 720 k-points, spin-polarised): 2.0 to 6.8 min each on 16 vCPUs, summing to 26 min.", "HSE06 single point for the elastic constants, 6 runs (16 atoms, 30 k-points, spin-polarised): 3.9 to 10 min each on 16 vCPUs, summing to 36 min.", "Together these used 61 vCPU-hours."]}}